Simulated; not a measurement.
{"formula": "NaUICl4", "space_group": "C2/m", "property": "magnetic ordering temperature, exchange couplings and magnons", "method": {"name": "r²SCAN+U (U = 1 eV on uranium) fit to collinear orders' energies, with a classical Monte Carlo", "program": "The DFT code and UppASD 6.0.2", "known_error": "Our tests had too few crystals with such spins to give its error."}, "notes": ["These values belong to the calculated collinear order, which may well not be the real one, and another order would have others.", "The couplings are from the energies of collinear orders, with the relaxed crystal held. 16 runs were made, in cells of up to 28 atoms. The k-meshes have 9 to 18 points.", "The Curie–Weiss temperature is much rougher than an ordering temperature, and can have the wrong sign where couplings compete.", "With the same couplings, quantum spins S would have mean-field and Curie–Weiss temperatures (S + 1)/S times as large as these classical ones.", "With a U the couplings and magnons may still be too strong. Classical spins order too low, which can hide that in the temperature.", "The remaining notes are on the crystal's structure and ground state.", "The ground state's moments on uranium are the spins alone, without the orbital moments that spin–orbit coupling brings. The real moments on uranium, and their order, may be quite different, or they may vanish.", "In our tests on UO₂, CeO₂ and CeF₃, the gap in r²SCAN+U was about 1 to 3 eV too narrow (against the measured gaps in Chen and Kaltsoyannis, J. Phys. Chem. C 126, 11426, 2022; Lukens et al., Chemical Science, 2023; and Itoh et al., Journal of Luminescence, 2009).", "With spin–orbit coupling a gap in r²SCAN+U is usually too narrow, so it needn't be nearer the real one than the gap without.", "r²SCAN+U can choose the wrong magnetic order, or give one to a crystal that really has none."], "caution": "Some of these results are doubtful; see the notes after them.", "structure": {"cell": {"a": 12.271, "b": 8.935, "c": 10.554, "beta": 112.84}, "sites": [["Na", "4i", 0.113, 0, 0.3914], ["U", "4i", 0.3626, 0, 0.779], ["I", "4i", 0.3593, 0, 0.0722], ["Cl", "4i", 0.128, 0, 0.6639], ["Cl", "4i", 0.3606, 0, 0.5343], ["Cl", "8j", 0.1272, 0.2117, 0.2111]], "relaxed_in": "r²SCAN+U (U = 1 eV on uranium)", "starting_structure": "a calculated one from the Alexandria database"}, "values": {"curie_temperature_K": null}, "ground_state": {"method": "r²SCAN+U", "program": "dft", "energy_above_hull_meV_per_atom": 41, "magnetic_order": "ferromagnetic", "kind_of_order_is_decided_in_this_method": false}, "notes_on_the_results": {"notes": ["Because of the f moments of U, none of the figures below is given as a value.", "They are fitted to E = −Σ J e·e over pairs of unit vectors, so a positive J favours parallel spins. There are 7 couplings, out to 8.9 Å, which take in those of longer bonds. Of the couplings, 4 are too small to tell from none, and taken as none. The fit misses the energies by 0.01 meV per spin, where those energies span 1.2 meV per spin. The spins are U 2.0 μB, by the orders' net moments. Spin–orbit coupling is left out, and the functional describes the f moments of U badly, so what follows may be far from the truth. One of the orders lies 0.12 meV per spin below the calculated order.", "The chief couplings in meV, each with the first atom's number of such neighbours: U–U +1.11 (1 at 4.57 Å), −0.01 (2 at 7.71 Å), −0.05 (2 at 8.93 Å).", "All of one atom's couplings add up to: U +0.99 meV.", "Cooled in UppASD, the model ends in a spiral or canted state, 0.11 meV per spin below this order. That gain is 18.8% of the cooled state's energy. In that state the U–U pairs at 7.71 Å that are parallel in this order have a mean cosine of −0.02, and the U–U pairs at 8.93 Å that are parallel in this order have a mean cosine of −1.00.", "In a classical Monte Carlo (UppASD) it is disordered even at a twenty-fifth of the 4.7 K of mean field, so no ordering temperature or magnons are given. Its couplings of over a twentieth of the strongest join the spins only into small groups. The Curie–Weiss temperature is +3.8 K for these classical spins.", "The remaining notes are on the crystal's structure and ground state.", "The magnetic order is undecided, since the lowest states are too close to rank with confidence."]}, "run_times": {"this_property": ["r²SCAN+U single point, 2 runs (14 atoms, 18 k-points, spin-polarised): 1.8 to 2.9 min each on 4 vCPUs (Intel Xeon).", "r²SCAN+U single point, 14 runs (28 atoms, spin-polarised): from 52 s (9 k-points) to 2.2 min (12 k-points) on 16 vCPUs (Intel Xeon), summing to 21 min.", "UppASD, classical Heisenberg Monte Carlo temperature scan with the model's ground state (2 spins and 5 couplings per cell, supercells of some thousands of spins): 14 s on 16 vCPUs (AMD EPYC).", "Together these used 6.0 vCPU-hours."]}}